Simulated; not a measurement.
{"formula": "Ca2Mn2Si2C", "space_group": "C2/m", "property": "magnetic ordering temperature, exchange couplings and magnons", "method": {"name": "r²SCAN linear response, with a classical Monte Carlo", "program": "The DFT code and UppASD 6.0.2"}, "notes": ["These values belong to the calculated collinear order, which may well not be the real one, and another order would have others.", "The spins are turned slightly, with all the electrons free to relax, and the energy is mapped on E = −Σ J e·e over pairs of unit vectors, so a positive J favours parallel spins.", "The Curie–Weiss temperature is much rougher than an ordering temperature, and can have the wrong sign where couplings compete.", "A coupling's neighbours are the number of such pairs that an atom of its first site has, on average.", "The remaining notes are on the crystal's structure and ground state.", "r²SCAN can give a metal moments that are too large, or that the real one lacks, and can choose the wrong order."], "caution": "Some of these results are doubtful; see the notes after them.", "values": {"neel_temperature_K": 656, "mean_field_temperature_K": 1550, "curie_weiss_temperature_K": 635, "model_keeps_the_order": true, "magnon_bandwidth_meV": 578, "fastest_magnon_speed_km_per_s": 54, "mean_spins_with_what_they_induce_μB": {"Mn": 2.52}, "chief_couplings": [{"pair": "Mn–Mn", "distance_Å": 2.91, "neighbours": 2, "spins": "opposed", "J_meV": -75.2}, {"pair": "Mn–Mn", "distance_Å": 3.68, "neighbours": 1, "spins": "parallel", "J_meV": 265.6}, {"pair": "Mn–Mn", "distance_Å": 4.06, "neighbours": 2, "spins": "parallel", "J_meV": 3.0}, {"pair": "Mn–Mn", "distance_Å": 5.48, "neighbours": 2, "spins": "parallel", "J_meV": -14.6}, {"pair": "Mn–Mn", "distance_Å": 5.81, "neighbours": 4, "spins": "opposed", "J_meV": 15.9}, {"pair": "Mn–Mn", "distance_Å": 5.88, "neighbours": 4, "spins": "parallel", "J_meV": 8.0}, {"pair": "Mn–Mn", "distance_Å": 6.43, "neighbours": 1, "spins": "opposed", "J_meV": -16.6}, {"pair": "Mn–Mn", "distance_Å": 6.43, "neighbours": 2, "spins": "opposed", "J_meV": 0.5}]}, "structure": {"cell": {"a": 10.888, "b": 4.055, "c": 7.082, "beta": 129.83}, "sites": [["Ca", "4i", 0.4312, 0, 0.7004], ["Mn", "4i", 0.1989, 0, 0.0844], ["Si", "4i", 0.1442, 0, 0.6956], ["C", "2a", 0, 0, 0]], "relaxed_in": "r²SCAN", "starting_structure": "a calculated one, made by putting other elements into a structure from the Materials Project or the Crystallography Open Database and relaxing it with the learned potential PET-OMat"}, "ground_state": {"method": "r²SCAN", "program": "dft", "energy_above_hull_meV_per_atom": 70, "magnetic_order": "antiferromagnetic"}, "notes_on_the_results": {"notes": ["In this calculation it is a metal. The moment on C (0.32 μB) counts as induced, and not as a spin. Induced moments are by Hirshfeld's partitioning.", "All of one atom's couplings add up to: Mn +401 meV. In such a sum each counts as positive where it favours this order. The model fades them out between 12 and 24 Å, and each sum is of the faded ones, though the chief couplings are given whole. In the model, parallel spins lie 118 meV per spin above this order, with the structure held.", "In the model this order is stable against every small turn, so no spiral, canting or other order lies lower.", "The magnons are from linear spin-wave theory without anisotropy. The long waves' speed in the slowest direction couldn't be settled. The higher magnons would be broadened by the electrons' spin flips.", "The response is on a k-mesh of 432 points, with a smearing of 0.1 eV.", "A metal's distant couplings converge slowly. In our test on 142 metals of up to 16 atoms, by the force theorem, a k-mesh 1.5 times as fine, with the couplings faded out by 36 Å, changed the mean-field temperature by a median 1%. It changed those stiffnesses and magnon speeds that we would give as values by a median 3%, and one in ten by over 14%, and it reversed the order's stability against small turns in 9 of the metals."]}, "run_times": {"this_property": ["r²SCAN single point (14 atoms, 80 k-points, spin-polarised, light settings): 13 s on 4 vCPUs (AMD EPYC).", "r²SCAN single point with exchange couplings (14 atoms, 432 k-points, spin-polarised): 4.9 min on 16 vCPUs (Intel Xeon).", "UppASD, classical Heisenberg Monte Carlo temperature scan with the model's ground state and spin waves (4 spins and 1,926 couplings per cell, supercells of some thousands of spins): 7.9 min on 2 vCPUs (AMD EPYC).", "Together these used 96 vCPU-minutes."]}}